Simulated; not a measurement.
{"formula": "Rb3Br2Cl", "space_group": "Immm", "property": "band gap", "method": {"name": "HSE06, without phonons or spin–orbit coupling, but for the values that name the coupling", "program": "dft"}, "notes": ["The change that spin–orbit coupling makes to the gap is from HSE06 made self-consistent with it."], "values": {"band_gap_eV": 5.66, "gap_type": "direct", "valence_top_at": "Γ", "conduction_bottom_at": "Γ", "least_direct_gap_eV": 5.66, "band_gap_with_spin_orbit_eV": 5.5, "least_direct_gap_with_spin_orbit_eV": 5.5}, "structure": {"cell": {"a": 4.766, "b": 6.757, "c": 14.318}, "sites": [["Rb", "2a", 0, 0, 0], ["Rb", "4i", 0, 0, 0.3411], ["Br", "4j", 0.5, 0, 0.1689], ["Cl", "2d", 0.5, 0, 0.5]], "relaxed_in": "r²SCAN+rVV10", "starting_structure": "a calculated one from the Alexandria database"}, "ground_state": {"method": "r²SCAN+rVV10", "program": "dft", "energy_above_hull_meV_per_atom": 8, "band_gap_eV": 4.97, "magnetic_order": "none"}, "notes_on_the_results": {"on_the_method": {"known_error": "In our tests on ten ionic halides to which it gave 4 to 6 eV, HSE06 was 1.1 to 2.6 eV narrower than the measured band gap."}}, "run_times": {"this_property": ["HSE06 single point with band energies (6 atoms, 32 k-points, bands at 3 k-points): 19 s on 16 vCPUs (Intel Xeon).", "r²SCAN+SOC single point with band energies (6 atoms, 24 k-points, with a search for the band edges over many further k-points): 9 s on 16 vCPUs (Intel Xeon).", "HSE06+SOC single point (6 atoms, 32 k-points): 68 s on 16 vCPUs (Intel Xeon).", "r²SCAN single point, 2 runs (6 atoms): 6 s (48 k-points) and 11 s (160 k-points) on 4 vCPUs (Intel Xeon).", "r²SCAN single point with band energies, 2 runs (6 atoms, 48 k-points): 7 s (bands at 4 k-points) and 12 s (bands at 62 k-points) on 4 vCPUs (Intel Xeon).", "Together these used 28 vCPU-minutes."]}}